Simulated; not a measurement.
{"formula": "La3SnO6", "space_group": "R-3", "property": "Seebeck coefficient against doping and temperature", "of": {"carriers": "holes"}, "method": {"name": "Boltzmann equation at a constant relaxation time, on r²SCAN's bands with spin–orbit coupling", "program": "The DFT code and BoltzTraP2 26.3.1", "known_error": "In our only tests with gaps over 1 eV in r²SCAN, on three oxides and TiCoSb, whose gaps reach 2.2 eV, it fell short of all 14 measured coefficients, typically by a third."}, "notes": ["BoltzTraP2 interpolated the bands from 66 k-points that symmetry leaves distinct, and misses further points near the edges by about 1 meV.", "Each mass is that of one parabolic band with as many holes and the same conductivity or Seebeck coefficient.", "The values without an axis are for grains of all orientations side by side.", "While one sign of carrier conducts, the coefficient depends on how the relaxation time changes with energy, and not on its length. The second set of values has scattering in proportion to the density of states, which in doped crystals missed measurements by more, nearly always falling short, and sometimes had the wrong sign.", "The highest power factor is sought among the dopings of 10¹⁷ to 10²¹ per cm³ that give the coefficient the carriers' own sign, and leave the Fermi level within 0.5 eV of the gap.", "Doping only moves the Fermi level in the static crystal's bands, which is crude at 10²¹ per cm³. Phonon drag and polarons are left out, and whether the crystal can be so doped or so heated isn't calculated.", "The remaining notes are on the crystal's structure and ground state.", "The gap in r²SCAN is typically 20 to 30% too narrow, by our tests."], "caution": "Some of these results are doubtful; see the notes after them.", "values": {"net_doping_per_cm3": [1e+18, 1e+19, 1e+20, 1e+21], "seebeck_coefficient_microvolt_per_K": {"300 K": [736, 538, 339, 132], "600 K": [750, 551, 352, 141], "900 K": [751, 552, 353, 141]}, "seebeck_coefficient_with_scattering_by_density_of_states_microvolt_per_K": {"300 K": [727, 528, 331, 136], "600 K": [759, 560, 361, 155], "900 K": [762, 564, 364, 155]}, "seebeck_coefficient_by_axis_microvolt_per_K": {"a": {"300 K": [749, 550, 351, 142], "600 K": [756, 558, 358, 147], "900 K": [755, 557, 357, 145]}, "c": {"300 K": [713, 515, 316, 111], "600 K": [735, 536, 337, 126], "900 K": [740, 542, 342, 130]}}, "conductivity_over_relaxation_time_1e18_per_ohm_m_s": {"300 K": [0.0026, 0.026, 0.26, 2.3], "600 K": [0.0018, 0.018, 0.17, 1.5], "900 K": [0.0013, 0.013, 0.13, 1.1]}, "conductivity_over_relaxation_time_by_axis_1e18_per_ohm_m_s": {"a": {"300 K": [0.0025, 0.025, 0.25, 2.4], "600 K": [0.0018, 0.018, 0.18, 1.6], "900 K": [0.0014, 0.014, 0.14, 1.2]}, "c": {"300 K": [0.0028, 0.028, 0.27, 2.2], "600 K": [0.0016, 0.016, 0.16, 1.3], "900 K": [0.0011, 0.011, 0.11, 0.9]}}, "fermi_level_below_the_valence_band_top_eV": {"300 K": [-0.17, -0.11, -0.05, 0.02], "600 K": [-0.39, -0.27, -0.15, -0.02], "900 K": [-0.61, -0.43, -0.25, -0.05]}, "conductivity_mass_in_electron_masses": {"300 K": [11, 11, 11, 12], "600 K": [16, 16, 16, 19], "900 K": [22, 22, 22, 26]}, "seebeck_mass_in_electron_masses": {"300 K": [6.6, 6.5, 6.4, 5.1], "600 K": [3.6, 3.6, 3.6, 2.8], "900 K": [2.4, 2.4, 2.4, 1.9]}, "highest_power_factor_over_relaxation_time_1e10_W_per_m_K2_s": {"300 K": 4.8, "600 K": 3.5, "900 K": 2.6}, "doping_at_that_power_factor_per_cm3": {"300 K": 5e+20, "600 K": 5e+20, "900 K": 5e+20}, "seebeck_coefficient_at_that_power_factor_microvolt_per_K": {"300 K": 193, "600 K": 204, "900 K": 204}, "gap_of_these_bands_eV": 2.56}, "structure": {"cell": {"a": 10.299, "c": 11.44}, "sites": [["La", "18f", 0.0394, 0.2662, 0.203], ["Sn", "3a", 0, 0, 0], ["Sn", "3b", 0, 0, 0.5], ["O", "18f", 0.0274, 0.1756, 0.8899], ["O", "18f", 0.0363, 0.2359, 0.4068]], "relaxed_in": "r²SCAN", "starting_structure": "a calculated one from the Alexandria database"}, "ground_state": {"method": "r²SCAN", "program": "dft", "energy_above_hull_meV_per_atom": 104, "magnetic_order": "none"}, "notes_on_the_results": {"notes": ["The holes are so heavy that they may hop rather than move in bands, which the calculation assumes.", "The bands have a gap of 2.56 eV, against a gap of 2.57 eV without spin–orbit coupling. r²SCAN puts empty f bands too low and filled ones too high, so these results would be unreliable if the narrow f bands of La lay near a band edge, which this calculation doesn't tell.", "Within 0.3 eV of their top, the valence bands have maxima at the zone-boundary point k = (0, 1, 0.5) (one valley). Here k is in the reciprocal axes of the conventional cell. Valleys with a barrier of under 15 meV between them count as one."]}, "run_times": {"this_property": ["r²SCAN+SOC single point with band energies, 2 runs (20 atoms, 32 k-points): 26 s (bands at 26 k-points) and 60 s (bands at 80 k-points) on 16 vCPUs (AMD EPYC).", "BoltzTraP2, band interpolation and Boltzmann transport (20 atoms, 7 bands, 66 irreducible k-points): 5 s on 4 vCPUs (Intel Xeon).", "BoltzTraP2, band interpolation and search for valleys (20 atoms, 7 bands, 66 irreducible k-points): 3 s on 4 vCPUs (Intel Xeon).", "Together these used 23 vCPU-minutes."]}}